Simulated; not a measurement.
{"material": "amorphous Ca₀.₆Al₀.₄O₁.₂ on GaN", "family": "amorphous insulators on GaN and silicon carbide", "design": {"channel": "GaN", "host": "Ca", "guest": "Al", "share": 0.4, "nitrogen": 0}, "what": "one periodic stack of amorphous Ca₀.₆Al₀.₄O₁.₂ and GaN(0001), with two interfaces", "formula": "Al22Ca33Ga120H18N120O75", "method": "Quenched from the melt with the learned potential PET-MAD, and partly relaxed in r²SCAN with the channel's inner planes held. The barriers use this stack's line-up, HSE06 edges for the channel, and dielectric-dependent PBE0 edges for the vibrating glass. The channel is two mirrored halves, whose backs are capped with hydrogen and face each other across a gap.", "check_against_measurements": {"summary": "Barriers for holes were compared with 18 photoemission values from three groups, mostly of simple oxides on GaN. A change of insulator within one group's values was 0.63 eV off, against 1.03 eV for predicting no change, but among the metal oxides alone it was hardly better than predicting no change. Barriers for electrons failed the same check (1.6 eV off, no better than no change), and oxynitrides, the interface's own dipole and the other properties are unchecked.", "properties": {"barrier for holes": {"bar": "missed, with an error in a change of 0.63 eV, where 0.5 was allowed and predicting no change gives 1.03", "least_change_taken_as_resolved": "0.65 eV"}}, "failed": {"barrier for electrons": "an error in a change of 1.63 eV, against a bar of 0.50 and 1.60 for predicting no change"}}, "known_limit": "Against 12 measured cases on GaN and SiC, ten of this method's conduction edges were within about 0.8 eV, as often high as low. MgO's was about 3 eV too low, and that of an oxide of Al and Ti 1.5 eV too high. So a change in the barrier for electrons between insulators was no better than predicting none.", "caveats": ["By our own rule, a cell is partly crystallised if its cations' strongest Bragg peak is over half a perfect crystal's. Glassy ones have 0.15 to 0.4 of it, and some lie between.", "The hybrid's gaps of these glasses can miss those of real films by about 2 eV either way. Silica's is 9.9 eV against a measured 8.9 (Afanas'ev and Stesmans, 2000), and MgO's barriers on GaN are 2.3 eV for holes and 0.1 for electrons, against a measured 1.2 and 2.8 (Supardan and colleagues, 2019)."], "quench_ps": 13.8, "partly_crystallised": false, "strongest_bragg_peak_of_the_cations": 0.258, "barriers_ev": {"electrons": 0.843, "holes": 1.994}, "r2scan_gap_at_one_k_point_ev": 1.973, "largest_force_left_ev_angstrom": 0.091, "structure_from_learned_potential": {"lattice_angstrom": [[9.567, 5.524, 0.0], [-9.567, 5.524, 0.0], [0.0, 0.0, 50.433]], "sites_fractional": [["Ga", 0.0049, 0.4999, 0.5583], ["Ga", 0.1651, 0.8355, 0.5581], ["Ga", 0.006, 0.0037, 0.5534], ["Ga", 0.1719, 0.3345, 0.558], ["Ga", 0.343, 0.6736, 0.5571], ["Ga", 0.3354, 0.1671, 0.5549], ["Ga", 0.504, 0.4957, 0.5574], ["Ga", 0.6737, 0.8354, 0.5534], ["Ga", 0.5041, 0.0044, 0.555], ["Ga", 0.679, 0.3374, 0.555], ["Ga", 0.8366, 0.6704, 0.5561], ["Ga", 0.8362, 0.1643, 0.5558], ["N", 0.1711, 0.6684, 0.5456], ["N", 0.3336, 0.9986, 0.5437], ["N", 0.1727, 0.1728, 0.5424], ["N", 0.3388, 0.5033, 0.5448], ["N", 0.506, 0.837, 0.5428], ["N", 0.5076, 0.3328, 0.5435], ["N", 0.6655, 0.6643, 0.5434], ["N", 0.8368, 0.0019, 0.5419], ["N", 0.6725, 0.1672, 0.5426], ["N", 0.8436, 0.5059, 0.5433], ["N", 0.0031, 0.8352, 0.5426], ["N", 0.0045, 0.3336, 0.5448], ["Ga", 0.167, 0.6669, 0.506], ["Ga", 0.3326, 0.9993, 0.505], ["Ga", 0.1677, 0.1683, 0.5043], ["Ga", 0.3342, 0.5005, 0.5057], ["Ga", 0.5001, 0.8334, 0.5045], ["Ga", 0.5011, 0.3336, 0.5049], ["Ga", 0.6661, 0.6654, 0.5048], ["Ga", 0.8337, 0.0007, 0.5039], ["Ga", 0.6674, 0.1666, 0.5044], ["Ga", 0.8353, 0.501, 0.5049], ["Ga", 0.0006, 0.833, 0.5046], ["Ga", 0.0011, 0.3338, 0.5055], ["N", 0.0, 0.5, 0.4921], ["N", 0.1667, 0.8333, 0.4921], ["N", 0.0, 0.0, 0.4921], ["N", 0.1667, 0.3333, 0.4921], ["N", 0.3333, 0.6667, 0.4921], ["N", 0.3333, 0.1667, 0.4921], ["N", 0.5, 0.5, 0.4921], ["N", 0.6667, 0.8333, 0.4921], ["N", 0.5, 0.0, 0.4921], ["N", 0.6667, 0.3333, 0.4921], ["N", 0.8333, 0.6667, 0.4921], ["N", 0.8333, 0.1667, 0.4921], ["Ga", 0.0, 0.5, 0.4533], ["Ga", 0.1667, 0.8333, 0.4533], ["Ga", 0.0, 0.0, 0.4533], ["Ga", 0.1667, 0.3333, 0.4533], ["Ga", 0.3333, 0.6667, 0.4533], ["Ga", 0.3333, 0.1667, 0.4533], ["Ga", 0.5, 0.5, 0.4533], ["Ga", 0.6667, 0.8333, 0.4533], ["Ga", 0.5, 0.0, 0.4533], ["Ga", 0.6667, 0.3333, 0.4533], ["Ga", 0.8333, 0.6667, 0.4533], ["Ga", 0.8333, 0.1667, 0.4533], ["N", 0.1667, 0.6667, 0.4406], ["N", 0.3333, 1.0, 0.4406], ["N", 0.1667, 0.1667, 0.4406], ["N", 0.3333, 0.5, 0.4406], ["N", 0.5, 0.8333, 0.4406], ["N", 0.5, 0.3333, 0.4406], ["N", 0.6667, 0.6667, 0.4406], ["N", 0.8333, 1.0, 0.4406], ["N", 0.6667, 0.1667, 0.4406], ["N", 0.8333, 0.5, 0.4406], ["N", 0.0, 0.8333, 0.4406], ["N", 1.0, 0.3333, 0.4406], ["Ga", 0.1667, 0.6667, 0.4018], ["Ga", 0.3333, 1.0, 0.4018], ["Ga", 0.1667, 0.1667, 0.4018], ["Ga", 0.3333, 0.5, 0.4018], ["Ga", 0.5, 0.8333, 0.4018], ["Ga", 0.5, 0.3333, 0.4018], ["Ga", 0.6667, 0.6667, 0.4018], ["Ga", 0.8333, 1.0, 0.4018], ["Ga", 0.6667, 0.1667, 0.4018], ["Ga", 0.8333, 0.5, 0.4018], ["Ga", 0.0, 0.8333, 0.4018], ["Ga", 1.0, 0.3333, 0.4018], ["N", 0.0, 0.5, 0.3891], ["N", 0.1667, 0.8333, 0.3891], ["N", 0.0, 0.0, 0.3891], ["N", 0.1667, 0.3333, 0.3891], ["N", 0.3333, 0.6667, 0.3891], ["N", 0.3333, 0.1667, 0.3891], ["N", 0.5, 0.5, 0.3891], ["N", 0.6667, 0.8333, 0.3891], ["N", 0.5, 0.0, 0.3891], ["N", 0.6667, 0.3333, 0.3891], ["N", 0.8333, 0.6667, 0.3891], ["N", 0.8333, 0.1667, 0.3891], ["Ga", 0.0, 0.5, 0.3503], ["Ga", 0.1667, 0.8333, 0.3503], ["Ga", 0.0, 0.0, 0.3503], ["Ga", 0.1667, 0.3333, 0.3503], ["Ga", 0.3333, 0.6667, 0.3503], ["Ga", 0.3333, 0.1667, 0.3503], ["Ga", 0.5, 0.5, 0.3503], ["Ga", 0.6667, 0.8333, 0.3503], ["Ga", 0.5, 0.0, 0.3503], ["Ga", 0.6667, 0.3333, 0.3503], ["Ga", 0.8333, 0.6667, 0.3503], ["Ga", 0.8333, 0.1667, 0.3503], ["N", 0.1667, 0.6667, 0.3376], ["N", 0.3333, 1.0, 0.3376], ["N", 0.1667, 0.1667, 0.3376], ["N", 0.3333, 0.5, 0.3376], ["N", 0.5, 0.8333, 0.3376], ["N", 0.5, 0.3333, 0.3376], ["N", 0.6667, 0.6667, 0.3376], ["N", 0.8333, 1.0, 0.3376], ["N", 0.6667, 0.1667, 0.3376], ["N", 0.8333, 0.5, 0.3376], ["N", 0.0, 0.8333, 0.3376], ["N", 1.0, 0.3333, 0.3376], ["H", 0.3333, 1.0, 0.3174], ["H", 0.1667, 0.1667, 0.3174], ["H", 0.3333, 0.5, 0.3174], ["H", 0.5, 0.8333, 0.3174], ["H", 0.6667, 0.6667, 0.3174], ["H", 0.6667, 0.1667, 0.3174], ["H", 0.8333, 0.5, 0.3174], ["H", 0.0, 0.8333, 0.3174], ["H", 1.0, 0.3333, 0.3174], ["Ga", 0.001, 0.4989, 0.0003], ["Ga", 0.1671, 0.8327, 0.9982], ["Ga", 0.9958, 0.9992, 0.9977], ["Ga", 0.1651, 0.3296, 0.9991], ["Ga", 0.3343, 0.6644, 0.9994], ["Ga", 0.33, 0.163, 0.9994], ["Ga", 0.499, 0.4966, 0.9999], ["Ga", 0.6675, 0.8335, 0.0004], ["Ga", 0.5001, 0.9995, 0.9982], ["Ga", 0.6687, 0.3317, 0.0006], ["Ga", 0.8348, 0.6673, 0.9992], ["Ga", 0.8344, 0.1653, 0.0038], ["N", 0.1683, 0.6665, 0.0122], ["N", 0.3322, 0.9981, 0.0124], ["N", 0.1628, 0.1636, 0.012], ["N", 0.3336, 0.4975, 0.0123], ["N", 0.4986, 0.8315, 0.0121], ["N", 0.4997, 0.3304, 0.0124], ["N", 0.666, 0.6643, 0.0123], ["N", 0.8332, 0.9961, 0.0141], ["N", 0.6647, 0.1653, 0.0133], ["N", 0.835, 0.5001, 0.0127], ["N", 0.9998, 0.8341, 0.0115], ["N", 0.0034, 0.3351, 0.0137], ["Ga", 0.1673, 0.6673, 0.051], ["Ga", 0.3331, 0.9995, 0.0508], ["Ga", 0.1657, 0.1659, 0.0508], ["Ga", 0.3334, 0.4998, 0.0511], ["Ga", 0.4997, 0.8334, 0.0509], ["Ga", 0.4996, 0.3327, 0.0512], ["Ga", 0.6668, 0.6664, 0.0511], ["Ga", 0.834, 0.9987, 0.052], ["Ga", 0.6654, 0.1661, 0.0517], ["Ga", 0.8338, 0.5003, 0.0513], ["Ga", 0.0004, 0.834, 0.0505], ["Ga", 0.0015, 0.3344, 0.0518], ["N", 0.0, 0.5, 0.0642], ["N", 0.1667, 0.8333, 0.0642], ["N", 0.0, 0.0, 0.0642], ["N", 0.1667, 0.3333, 0.0642], ["N", 0.3333, 0.6667, 0.0642], ["N", 0.3333, 0.1667, 0.0642], ["N", 0.5, 0.5, 0.0642], ["N", 0.6667, 0.8333, 0.0642], ["N", 0.5, 0.0, 0.0642], ["N", 0.6667, 0.3333, 0.0642], ["N", 0.8333, 0.6667, 0.0642], ["N", 0.8333, 0.1667, 0.0642], ["Ga", 0.0, 0.5, 0.103], ["Ga", 0.1667, 0.8333, 0.103], ["Ga", 0.0, 0.0, 0.103], ["Ga", 0.1667, 0.3333, 0.103], ["Ga", 0.3333, 0.6667, 0.103], ["Ga", 0.3333, 0.1667, 0.103], ["Ga", 0.5, 0.5, 0.103], ["Ga", 0.6667, 0.8333, 0.103], ["Ga", 0.5, 0.0, 0.103], ["Ga", 0.6667, 0.3333, 0.103], ["Ga", 0.8333, 0.6667, 0.103], ["Ga", 0.8333, 0.1667, 0.103], ["N", 0.1667, 0.6667, 0.1157], ["N", 0.3333, 1.0, 0.1157], ["N", 0.1667, 0.1667, 0.1157], ["N", 0.3333, 0.5, 0.1157], ["N", 0.5, 0.8333, 0.1157], ["N", 0.5, 0.3333, 0.1157], ["N", 0.6667, 0.6667, 0.1157], ["N", 0.8333, 1.0, 0.1157], ["N", 0.6667, 0.1667, 0.1157], ["N", 0.8333, 0.5, 0.1157], ["N", 0.0, 0.8333, 0.1157], ["N", 1.0, 0.3333, 0.1157], ["Ga", 0.1667, 0.6667, 0.1545], ["Ga", 0.3333, 1.0, 0.1545], ["Ga", 0.1667, 0.1667, 0.1545], ["Ga", 0.3333, 0.5, 0.1545], ["Ga", 0.5, 0.8333, 0.1545], ["Ga", 0.5, 0.3333, 0.1545], ["Ga", 0.6667, 0.6667, 0.1545], ["Ga", 0.8333, 1.0, 0.1545], ["Ga", 0.6667, 0.1667, 0.1545], ["Ga", 0.8333, 0.5, 0.1545], ["Ga", 0.0, 0.8333, 0.1545], ["Ga", 1.0, 0.3333, 0.1545], ["N", 0.0, 0.5, 0.1672], ["N", 0.1667, 0.8333, 0.1672], ["N", 0.0, 0.0, 0.1672], ["N", 0.1667, 0.3333, 0.1672], ["N", 0.3333, 0.6667, 0.1672], ["N", 0.3333, 0.1667, 0.1672], ["N", 0.5, 0.5, 0.1672], ["N", 0.6667, 0.8333, 0.1672], ["N", 0.5, 0.0, 0.1672], ["N", 0.6667, 0.3333, 0.1672], ["N", 0.8333, 0.6667, 0.1672], ["N", 0.8333, 0.1667, 0.1672], ["Ga", 0.0, 0.5, 0.206], ["Ga", 0.1667, 0.8333, 0.206], ["Ga", 0.0, 0.0, 0.206], ["Ga", 0.1667, 0.3333, 0.206], ["Ga", 0.3333, 0.6667, 0.206], ["Ga", 0.3333, 0.1667, 0.206], ["Ga", 0.5, 0.5, 0.206], ["Ga", 0.6667, 0.8333, 0.206], ["Ga", 0.5, 0.0, 0.206], ["Ga", 0.6667, 0.3333, 0.206], ["Ga", 0.8333, 0.6667, 0.206], ["Ga", 0.8333, 0.1667, 0.206], ["N", 0.1667, 0.6667, 0.2187], ["N", 0.3333, 1.0, 0.2187], ["N", 0.1667, 0.1667, 0.2187], ["N", 0.3333, 0.5, 0.2187], ["N", 0.5, 0.8333, 0.2187], ["N", 0.5, 0.3333, 0.2187], ["N", 0.6667, 0.6667, 0.2187], ["N", 0.8333, 1.0, 0.2187], ["N", 0.6667, 0.1667, 0.2187], ["N", 0.8333, 0.5, 0.2187], ["N", 0.0, 0.8333, 0.2187], ["N", 1.0, 0.3333, 0.2187], ["H", 0.3333, 1.0, 0.2389], ["H", 0.1667, 0.1667, 0.2389], ["H", 0.3333, 0.5, 0.2389], ["H", 0.5, 0.8333, 0.2389], ["H", 0.6667, 0.6667, 0.2389], ["H", 0.6667, 0.1667, 0.2389], ["H", 0.8333, 0.5, 0.2389], ["H", 0.0, 0.8333, 0.2389], ["H", 1.0, 0.3333, 0.2389], ["Ca", 0.4979, 0.1743, 0.9411], ["Ca", 0.2393, 0.5342, 0.621], ["O", 0.7285, 0.942, 0.8169], ["O", 0.3305, 0.2642, 0.6395], ["O", 0.3708, 0.4956, 0.7642], ["O", 0.691, 0.8644, 0.5915], ["Al", 0.1005, 0.6906, 0.7866], ["O", 0.6405, 0.3218, 0.7899], ["O", 0.4622, 0.6949, 0.8099], ["O", 0.4968, 0.0301, 0.8101], ["Al", 0.3171, 0.5588, 0.7921], ["O", 0.9133, 0.7007, 0.8969], ["O", 0.5775, 0.2891, 0.6749], ["O", 0.8211, 0.6732, 0.5912], ["O", 0.0368, 0.6864, 0.7529], ["O", 0.6434, 0.4847, 0.9177], ["O", 0.383, 0.7142, 0.5936], ["Ca", 0.8413, 0.2975, 0.9402], ["Ca", 0.7532, 0.5016, 0.822], ["Al", 0.5942, 0.2532, 0.7082], ["O", 0.2503, 0.6712, 0.7797], ["O", 0.6617, 0.0105, 0.8688], ["O", 0.8434, 0.1578, 0.5943], ["Ca", 0.3302, 0.1037, 0.6728], ["Ca", 0.3258, 0.3251, 0.9361], ["O", 0.438, 0.2088, 0.7252], ["O", 0.67, 0.8371, 0.7712], ["Al", 0.0438, 0.7774, 0.7232], ["O", 0.9572, 0.5409, 0.7995], ["Ca", 0.8572, 0.0957, 0.849], ["O", 0.8063, 0.2989, 0.6401], ["Al", 0.4663, 0.9434, 0.7147], ["O", 0.9639, 0.3018, 0.8703], ["O", 0.3232, 0.1592, 0.909], ["Ca", 0.9632, 0.6508, 0.6157], ["Ca", 0.4429, 0.7334, 0.6694], ["O", 0.4384, 0.5749, 0.6435], ["O", 0.4266, 0.0625, 0.6407], ["O", 0.8787, 0.7292, 0.7108], ["Ca", 0.3014, 0.0391, 0.8143], ["Al", 0.8563, 0.0069, 0.606], ["Ca", 0.0984, 0.7786, 0.8707], ["Ca", 0.1472, 0.9914, 0.9383], ["O", 0.7163, 0.3286, 0.59], ["Ca", 0.6562, 0.6593, 0.6173], ["O", 0.1506, 0.9586, 0.726], ["Ca", 0.5042, 0.4496, 0.6664], ["O", 0.1437, 0.8374, 0.5944], ["Al", 0.7888, 0.0116, 0.784], ["Al", 0.6434, 0.7663, 0.8057], ["Al", 0.192, 0.7849, 0.6734], ["O", 0.9735, 0.0009, 0.9606], ["O", 0.9996, 0.027, 0.5885], ["Al", 0.8212, 0.0104, 0.9519], ["O", 0.8208, 0.6437, 0.9626], ["O", 0.9581, 0.0484, 0.7793], ["Ca", 0.1574, 0.2445, 0.776], ["O", 0.7044, 0.5696, 0.754], ["Al", 0.778, 0.5292, 0.8936], ["O", 0.6793, 0.3484, 0.963], ["Al", 0.6195, 0.9811, 0.9027], ["Al", 0.3515, 0.0362, 0.8918], ["Ca", 0.5421, 0.6879, 0.9379], ["Al", 0.3358, 0.3267, 0.607], ["Ca", 0.3182, 0.8702, 0.6202], ["O", 0.1207, 0.8426, 0.8006], ["O", 0.1831, 0.4048, 0.8057], ["Al", 0.307, 0.0604, 0.7437], ["O", 0.1755, 0.3504, 0.9624], ["Ca", 0.8268, 0.446, 0.7625], ["O", 0.5143, 0.4933, 0.9624], ["Al", 0.543, 0.8686, 0.6036], ["Ca", 0.4968, 0.3657, 0.7647], ["Ca", 0.9154, 0.8166, 0.7799], ["Ca", 0.8941, 0.8184, 0.6683], ["Al", 0.7292, 0.5716, 0.7198], ["O", 0.3777, 0.9437, 0.7442], ["O", 0.1425, 0.4895, 0.9169], ["O", 0.5289, 0.0835, 0.9025], ["O", 0.1012, 0.6885, 0.7015], ["Ca", 0.526, 0.2317, 0.6143], ["O", 0.0141, 0.4928, 0.9632], ["O", 0.7463, 0.4162, 0.7167], ["O", 0.5874, 0.5678, 0.7041], ["O", 0.7867, 0.2456, 0.8274], ["Ca", 0.6233, 0.0935, 0.6585], ["O", 0.8435, 0.1578, 0.9685], ["Al", 0.6615, 0.1816, 0.8022], ["O", 0.5123, 0.0004, 0.5914], ["O", 0.4983, 0.8094, 0.9097], ["Ca", 0.4721, 0.8892, 0.8461], ["O", 0.3254, 0.6426, 0.9616], ["O", 0.4977, 0.4624, 0.5942], ["O", 0.2234, 0.8793, 0.9077], ["O", 0.1587, 0.8242, 0.962], ["O", 0.6136, 0.1034, 0.7064], ["O", 0.7426, 0.6884, 0.8093], ["O", 0.2159, 0.6821, 0.6498], ["O", 0.7206, 0.1183, 0.7753], ["Ca", 0.4845, 0.8921, 0.7777], ["Ca", 0.7232, 0.2542, 0.8713], ["Al", 0.8485, 0.3141, 0.6066], ["O", 0.8729, 0.4374, 0.9044], ["Ca", 0.8158, 0.4499, 0.6703], ["O", 0.7843, 0.6065, 0.6488], ["O", 0.7155, 0.449, 0.8631], ["O", 0.2993, 0.1484, 0.7728], ["O", 0.3257, 0.1747, 0.5912], ["O", 0.7771, 0.0543, 0.9208], ["Ca", 0.2376, 0.6753, 0.7348], ["Al", 0.1656, 0.4941, 0.9509], ["Al", 0.035, 0.4582, 0.8889], ["O", 0.3188, 0.166, 0.9633], ["Ca", 0.0241, 0.4283, 0.8306], ["O", 0.4961, 0.0051, 0.9625], ["O", 0.8834, 0.9531, 0.6366], ["O", 0.1225, 0.8803, 0.6573], ["O", 0.0016, 0.4759, 0.5961], ["O", 0.2024, 0.3521, 0.5946], ["Al", 0.6699, 0.4967, 0.9516], ["O", 0.6827, 0.8511, 0.964], ["O", 0.3599, 0.905, 0.6863], ["Ca", 0.5563, 0.6684, 0.7406], ["O", 0.3225, 0.9854, 0.8578], ["Ca", 0.1355, 0.0186, 0.6187], ["Ca", 0.9953, 0.6601, 0.936], ["Ca", 0.3456, 0.8296, 0.9378], ["O", 0.5534, 0.8862, 0.6376], ["O", 0.1044, 0.5872, 0.8638], ["O", 0.4611, 0.7811, 0.7186]]}, "structure_after_r2scan": {"lattice_angstrom": [[9.567, 5.524, 0.0], [-9.567, 5.524, 0.0], [0.0, 0.0, 50.433]], "sites_fractional": [["Ga", 0.0016, 0.4987, 0.5588], ["Ga", 0.1621, 0.8335, 0.5582], ["Ga", 0.0031, 0.003, 0.5539], ["Ga", 0.1688, 0.3343, 0.5578], ["Ga", 0.3404, 0.6725, 0.5571], ["Ga", 0.3315, 0.1661, 0.5545], ["Ga", 0.5004, 0.494, 0.5574], ["Ga", 0.6707, 0.8349, 0.5537], ["Ga", 0.5016, 0.0038, 0.555], ["Ga", 0.677, 0.3371, 0.5547], ["Ga", 0.8338, 0.6697, 0.5565], ["Ga", 0.8339, 0.1638, 0.556], ["N", 0.1684, 0.6667, 0.5458], ["N", 0.3309, 0.9976, 0.5438], ["N", 0.1687, 0.1718, 0.5424], ["N", 0.3364, 0.5027, 0.5447], ["N", 0.5036, 0.8365, 0.543], ["N", 0.5051, 0.3317, 0.5435], ["N", 0.6629, 0.6639, 0.5437], ["N", 0.8344, 0.0012, 0.5423], ["N", 0.6705, 0.1664, 0.5427], ["N", 0.8418, 0.506, 0.5435], ["N", 0.0006, 0.8347, 0.5429], ["N", 0.0014, 0.3333, 0.5449], ["Ga", 0.1664, 0.6665, 0.506], ["Ga", 0.3323, 0.9991, 0.505], ["Ga", 0.167, 0.1681, 0.5043], ["Ga", 0.3339, 0.5004, 0.5056], ["Ga", 0.5, 0.8335, 0.5045], ["Ga", 0.501, 0.3335, 0.5048], ["Ga", 0.6659, 0.6655, 0.5049], ["Ga", 0.8336, 0.0008, 0.504], ["Ga", 0.6673, 0.1664, 0.5044], ["Ga", 0.8354, 0.5014, 0.505], ["Ga", 0.0003, 0.8331, 0.5047], ["Ga", 0.0007, 0.3339, 0.5055], ["N", 0.0, 0.5, 0.4921], ["N", 0.1667, 0.8333, 0.4921], ["N", 0.0, 0.0, 0.4921], ["N", 0.1667, 0.3333, 0.4921], ["N", 0.3333, 0.6667, 0.4921], ["N", 0.3333, 0.1667, 0.4921], ["N", 0.5, 0.5, 0.4921], ["N", 0.6667, 0.8333, 0.4921], ["N", 0.5, 0.0, 0.4921], ["N", 0.6667, 0.3333, 0.4921], ["N", 0.8333, 0.6667, 0.4921], ["N", 0.8333, 0.1667, 0.4921], ["Ga", 0.0, 0.5, 0.4533], ["Ga", 0.1667, 0.8333, 0.4533], ["Ga", 0.0, 0.0, 0.4533], ["Ga", 0.1667, 0.3333, 0.4533], ["Ga", 0.3333, 0.6667, 0.4533], ["Ga", 0.3333, 0.1667, 0.4533], ["Ga", 0.5, 0.5, 0.4533], ["Ga", 0.6667, 0.8333, 0.4533], ["Ga", 0.5, 0.0, 0.4533], ["Ga", 0.6667, 0.3333, 0.4533], ["Ga", 0.8333, 0.6667, 0.4533], ["Ga", 0.8333, 0.1667, 0.4533], ["N", 0.1667, 0.6667, 0.4406], ["N", 0.3333, 1.0, 0.4406], ["N", 0.1667, 0.1667, 0.4406], ["N", 0.3333, 0.5, 0.4406], ["N", 0.5, 0.8333, 0.4406], ["N", 0.5, 0.3333, 0.4406], ["N", 0.6667, 0.6667, 0.4406], ["N", 0.8333, 1.0, 0.4406], ["N", 0.6667, 0.1667, 0.4406], ["N", 0.8333, 0.5, 0.4406], ["N", 0.0, 0.8333, 0.4406], ["N", 1.0, 0.3333, 0.4406], ["Ga", 0.1667, 0.6667, 0.4018], ["Ga", 0.3333, 1.0, 0.4018], ["Ga", 0.1667, 0.1667, 0.4018], ["Ga", 0.3333, 0.5, 0.4018], ["Ga", 0.5, 0.8333, 0.4018], ["Ga", 0.5, 0.3333, 0.4018], ["Ga", 0.6667, 0.6667, 0.4018], ["Ga", 0.8333, 1.0, 0.4018], ["Ga", 0.6667, 0.1667, 0.4018], ["Ga", 0.8333, 0.5, 0.4018], ["Ga", 0.0, 0.8333, 0.4018], ["Ga", 1.0, 0.3333, 0.4018], ["N", 0.0, 0.5, 0.3891], ["N", 0.1667, 0.8333, 0.3891], ["N", 0.0, 0.0, 0.3891], ["N", 0.1667, 0.3333, 0.3891], ["N", 0.3333, 0.6667, 0.3891], ["N", 0.3333, 0.1667, 0.3891], ["N", 0.5, 0.5, 0.3891], ["N", 0.6667, 0.8333, 0.3891], ["N", 0.5, 0.0, 0.3891], ["N", 0.6667, 0.3333, 0.3891], ["N", 0.8333, 0.6667, 0.3891], ["N", 0.8333, 0.1667, 0.3891], ["Ga", 0.0, 0.5, 0.3503], ["Ga", 0.1667, 0.8333, 0.3503], ["Ga", 0.0, 0.0, 0.3503], ["Ga", 0.1667, 0.3333, 0.3503], ["Ga", 0.3333, 0.6667, 0.3503], ["Ga", 0.3333, 0.1667, 0.3503], ["Ga", 0.5, 0.5, 0.3503], ["Ga", 0.6667, 0.8333, 0.3503], ["Ga", 0.5, 0.0, 0.3503], ["Ga", 0.6667, 0.3333, 0.3503], ["Ga", 0.8333, 0.6667, 0.3503], ["Ga", 0.8333, 0.1667, 0.3503], ["N", 0.1667, 0.6667, 0.3376], ["N", 0.3333, 1.0, 0.3376], ["N", 0.1667, 0.1667, 0.3376], ["N", 0.3333, 0.5, 0.3376], ["N", 0.5, 0.8333, 0.3376], ["N", 0.5, 0.3333, 0.3376], ["N", 0.6667, 0.6667, 0.3376], ["N", 0.8333, 1.0, 0.3376], ["N", 0.6667, 0.1667, 0.3376], ["N", 0.8333, 0.5, 0.3376], ["N", 0.0, 0.8333, 0.3376], ["N", 1.0, 0.3333, 0.3376], ["H", 0.3333, 1.0, 0.3174], ["H", 0.1667, 0.1667, 0.3174], ["H", 0.3333, 0.5, 0.3174], ["H", 0.5, 0.8333, 0.3174], ["H", 0.6667, 0.6667, 0.3174], ["H", 0.6667, 0.1667, 0.3174], ["H", 0.8333, 0.5, 0.3174], ["H", 0.0, 0.8333, 0.3174], ["H", 1.0, 0.3333, 0.3174], ["Ga", 0.9996, 0.4999, 0.0009], ["Ga", 0.1657, 0.8331, 0.9986], ["Ga", 0.9936, 0.9997, 0.9982], ["Ga", 0.1635, 0.3303, 0.9993], ["Ga", 0.3324, 0.6642, 0.9994], ["Ga", 0.3286, 0.1642, 1.0], ["Ga", 0.4977, 0.4977, 0.0007], ["Ga", 0.6659, 0.8337, 0.0006], ["Ga", 0.4981, 0.9996, 0.9988], ["Ga", 0.6674, 0.3326, 0.0008], ["Ga", 0.8334, 0.6678, 0.9996], ["Ga", 0.8329, 0.1661, 0.0039], ["N", 0.1676, 0.6673, 0.0124], ["N", 0.3308, 0.9989, 0.0126], ["N", 0.1611, 0.1643, 0.0122], ["N", 0.3318, 0.4979, 0.0124], ["N", 0.497, 0.8313, 0.0121], ["N", 0.4988, 0.3314, 0.0127], ["N", 0.6653, 0.6655, 0.0126], ["N", 0.8315, 0.9967, 0.0142], ["N", 0.6634, 0.166, 0.0133], ["N", 0.8336, 0.5006, 0.0129], ["N", 0.9986, 0.8349, 0.0116], ["N", 0.002, 0.3355, 0.0137], ["Ga", 0.1673, 0.6675, 0.0511], ["Ga", 0.3329, 0.9996, 0.0509], ["Ga", 0.1654, 0.1661, 0.0509], ["Ga", 0.333, 0.4998, 0.0512], ["Ga", 0.4994, 0.8332, 0.051], ["Ga", 0.4996, 0.3327, 0.0514], ["Ga", 0.6668, 0.6667, 0.0513], ["Ga", 0.8337, 0.9988, 0.052], ["Ga", 0.6651, 0.1662, 0.0517], ["Ga", 0.8335, 0.5003, 0.0515], ["Ga", 0.0002, 0.8341, 0.0506], ["Ga", 0.0014, 0.3344, 0.0519], ["N", 0.0, 0.5, 0.0642], ["N", 0.1667, 0.8333, 0.0642], ["N", 0.0, 0.0, 0.0642], ["N", 0.1667, 0.3333, 0.0642], ["N", 0.3333, 0.6667, 0.0642], ["N", 0.3333, 0.1667, 0.0642], ["N", 0.5, 0.5, 0.0642], ["N", 0.6667, 0.8333, 0.0642], ["N", 0.5, 0.0, 0.0642], ["N", 0.6667, 0.3333, 0.0642], ["N", 0.8333, 0.6667, 0.0642], ["N", 0.8333, 0.1667, 0.0642], ["Ga", 0.0, 0.5, 0.103], ["Ga", 0.1667, 0.8333, 0.103], ["Ga", 0.0, 0.0, 0.103], ["Ga", 0.1667, 0.3333, 0.103], ["Ga", 0.3333, 0.6667, 0.103], ["Ga", 0.3333, 0.1667, 0.103], ["Ga", 0.5, 0.5, 0.103], ["Ga", 0.6667, 0.8333, 0.103], ["Ga", 0.5, 0.0, 0.103], ["Ga", 0.6667, 0.3333, 0.103], ["Ga", 0.8333, 0.6667, 0.103], ["Ga", 0.8333, 0.1667, 0.103], ["N", 0.1667, 0.6667, 0.1157], ["N", 0.3333, 1.0, 0.1157], ["N", 0.1667, 0.1667, 0.1157], ["N", 0.3333, 0.5, 0.1157], ["N", 0.5, 0.8333, 0.1157], ["N", 0.5, 0.3333, 0.1157], ["N", 0.6667, 0.6667, 0.1157], ["N", 0.8333, 1.0, 0.1157], ["N", 0.6667, 0.1667, 0.1157], ["N", 0.8333, 0.5, 0.1157], ["N", 0.0, 0.8333, 0.1157], ["N", 1.0, 0.3333, 0.1157], ["Ga", 0.1667, 0.6667, 0.1545], ["Ga", 0.3333, 1.0, 0.1545], ["Ga", 0.1667, 0.1667, 0.1545], ["Ga", 0.3333, 0.5, 0.1545], ["Ga", 0.5, 0.8333, 0.1545], ["Ga", 0.5, 0.3333, 0.1545], ["Ga", 0.6667, 0.6667, 0.1545], ["Ga", 0.8333, 1.0, 0.1545], ["Ga", 0.6667, 0.1667, 0.1545], ["Ga", 0.8333, 0.5, 0.1545], ["Ga", 0.0, 0.8333, 0.1545], ["Ga", 1.0, 0.3333, 0.1545], ["N", 0.0, 0.5, 0.1672], ["N", 0.1667, 0.8333, 0.1672], ["N", 0.0, 0.0, 0.1672], ["N", 0.1667, 0.3333, 0.1672], ["N", 0.3333, 0.6667, 0.1672], ["N", 0.3333, 0.1667, 0.1672], ["N", 0.5, 0.5, 0.1672], ["N", 0.6667, 0.8333, 0.1672], ["N", 0.5, 0.0, 0.1672], ["N", 0.6667, 0.3333, 0.1672], ["N", 0.8333, 0.6667, 0.1672], ["N", 0.8333, 0.1667, 0.1672], ["Ga", 0.0, 0.5, 0.206], ["Ga", 0.1667, 0.8333, 0.206], ["Ga", 0.0, 0.0, 0.206], ["Ga", 0.1667, 0.3333, 0.206], ["Ga", 0.3333, 0.6667, 0.206], ["Ga", 0.3333, 0.1667, 0.206], ["Ga", 0.5, 0.5, 0.206], ["Ga", 0.6667, 0.8333, 0.206], ["Ga", 0.5, 0.0, 0.206], ["Ga", 0.6667, 0.3333, 0.206], ["Ga", 0.8333, 0.6667, 0.206], ["Ga", 0.8333, 0.1667, 0.206], ["N", 0.1667, 0.6667, 0.2187], ["N", 0.3333, 1.0, 0.2187], ["N", 0.1667, 0.1667, 0.2187], ["N", 0.3333, 0.5, 0.2187], ["N", 0.5, 0.8333, 0.2187], ["N", 0.5, 0.3333, 0.2187], ["N", 0.6667, 0.6667, 0.2187], ["N", 0.8333, 1.0, 0.2187], ["N", 0.6667, 0.1667, 0.2187], ["N", 0.8333, 0.5, 0.2187], ["N", 0.0, 0.8333, 0.2187], ["N", 1.0, 0.3333, 0.2187], ["H", 0.3333, 1.0, 0.2389], ["H", 0.1667, 0.1667, 0.2389], ["H", 0.3333, 0.5, 0.2389], ["H", 0.5, 0.8333, 0.2389], ["H", 0.6667, 0.6667, 0.2389], ["H", 0.6667, 0.1667, 0.2389], ["H", 0.8333, 0.5, 0.2389], ["H", 0.0, 0.8333, 0.2389], ["H", 1.0, 0.3333, 0.2389], ["Ca", 0.4932, 0.1727, 0.9418], ["Ca", 0.2323, 0.5305, 0.6211], ["O", 0.7008, 0.9395, 0.8177], ["O", 0.3159, 0.2638, 0.6396], ["O", 0.3496, 0.4956, 0.7646], ["O", 0.684, 0.8642, 0.592], ["Al", 0.0814, 0.6916, 0.7877], ["O", 0.6205, 0.3244, 0.7905], ["O", 0.4443, 0.6931, 0.81], ["O", 0.479, 0.0318, 0.81], ["Al", 0.2971, 0.5592, 0.7927], ["O", 0.9039, 0.7022, 0.8971], ["O", 0.5556, 0.2768, 0.6758], ["O", 0.8155, 0.6717, 0.5917], ["O", 0.0171, 0.6898, 0.7542], ["O", 0.6338, 0.4937, 0.9184], ["O", 0.3776, 0.713, 0.5939], ["Ca", 0.8432, 0.3002, 0.9402], ["Ca", 0.7344, 0.5034, 0.8231], ["Al", 0.5747, 0.2473, 0.7094], ["O", 0.2306, 0.6722, 0.7808], ["O", 0.6521, 0.0138, 0.8694], ["O", 0.8392, 0.1566, 0.5946], ["Ca", 0.3123, 0.1051, 0.672], ["Ca", 0.3256, 0.3282, 0.9365], ["O", 0.4192, 0.2055, 0.7264], ["O", 0.6542, 0.8387, 0.7715], ["Al", 0.0254, 0.7771, 0.7238], ["O", 0.9369, 0.5423, 0.8002], ["Ca", 0.8427, 0.0972, 0.8489], ["O", 0.7853, 0.2885, 0.64], ["Al", 0.4446, 0.9399, 0.7152], ["O", 0.946, 0.2995, 0.8705], ["O", 0.3167, 0.1588, 0.9094], ["Ca", 0.9539, 0.648, 0.6167], ["Ca", 0.4319, 0.727, 0.6701], ["O", 0.4328, 0.5766, 0.6432], ["O", 0.3977, 0.0551, 0.6394], ["O", 0.8603, 0.7239, 0.7107], ["Ca", 0.2861, 0.0392, 0.8158], ["Al", 0.8504, 0.0048, 0.6064], ["Ca", 0.0894, 0.7798, 0.8715], ["Ca", 0.1439, 0.9939, 0.9394], ["O", 0.7109, 0.3273, 0.5899], ["Ca", 0.6453, 0.6558, 0.6166], ["O", 0.1269, 0.9586, 0.7272], ["Ca", 0.4992, 0.4501, 0.665], ["O", 0.1375, 0.8307, 0.5945], ["Al", 0.7684, 0.0123, 0.7852], ["Al", 0.6255, 0.7651, 0.8057], ["Al", 0.1789, 0.7806, 0.6741], ["O", 0.969, 0.0013, 0.9611], ["O", 0.9929, 0.0207, 0.5893], ["Al", 0.8163, 0.0103, 0.9521], ["O", 0.8183, 0.643, 0.9631], ["O", 0.9403, 0.0518, 0.7833], ["Ca", 0.1383, 0.2447, 0.7778], ["O", 0.6772, 0.5638, 0.7533], ["Al", 0.7658, 0.5319, 0.8941], ["O", 0.6755, 0.3488, 0.963], ["Al", 0.6128, 0.9798, 0.9032], ["Al", 0.3425, 0.0339, 0.8926], ["Ca", 0.5455, 0.6875, 0.9371], ["Al", 0.327, 0.3227, 0.6067], ["Ca", 0.3069, 0.8573, 0.6208], ["O", 0.1035, 0.8428, 0.8025], ["O", 0.163, 0.4068, 0.8064], ["Al", 0.285, 0.0577, 0.7445], ["O", 0.1718, 0.3506, 0.9624], ["Ca", 0.8049, 0.4537, 0.7631], ["O", 0.5114, 0.4946, 0.9634], ["Al", 0.5365, 0.8688, 0.604], ["Ca", 0.4735, 0.3618, 0.7649], ["Ca", 0.908, 0.8274, 0.7817], ["Ca", 0.8769, 0.8109, 0.6681], ["Al", 0.7075, 0.5678, 0.7192], ["O", 0.3537, 0.9389, 0.7446], ["O", 0.1221, 0.4825, 0.9173], ["O", 0.5182, 0.0787, 0.9035], ["O", 0.0912, 0.6924, 0.703], ["Ca", 0.5151, 0.2154, 0.6118], ["O", 0.011, 0.4946, 0.9639], ["O", 0.7263, 0.4129, 0.7168], ["O", 0.5675, 0.5678, 0.7032], ["O", 0.7654, 0.2465, 0.8279], ["Ca", 0.5941, 0.0864, 0.6595], ["O", 0.8382, 0.1577, 0.9686], ["Al", 0.6429, 0.1843, 0.8023], ["O", 0.5064, 0.0011, 0.5917], ["O", 0.4936, 0.8074, 0.9099], ["Ca", 0.4681, 0.8939, 0.8457], ["O", 0.3207, 0.6411, 0.9614], ["O", 0.4894, 0.4587, 0.5941], ["O", 0.2147, 0.8771, 0.9085], ["O", 0.1556, 0.825, 0.9624], ["O", 0.5955, 0.0987, 0.708], ["O", 0.73, 0.693, 0.8095], ["O", 0.2072, 0.6745, 0.6518], ["O", 0.7014, 0.1187, 0.7759], ["Ca", 0.467, 0.8933, 0.7778], ["Ca", 0.706, 0.2543, 0.8722], ["Al", 0.8397, 0.3105, 0.607], ["O", 0.8558, 0.4355, 0.9048], ["Ca", 0.7928, 0.4372, 0.6702], ["O", 0.76, 0.5944, 0.6495], ["O", 0.6973, 0.4493, 0.864], ["O", 0.2772, 0.1452, 0.7737], ["O", 0.3168, 0.172, 0.5908], ["O", 0.7708, 0.0534, 0.921], ["Ca", 0.2177, 0.672, 0.736], ["Al", 0.1599, 0.4934, 0.951], ["Al", 0.0176, 0.4553, 0.8891], ["O", 0.3168, 0.1686, 0.9638], ["Ca", 0.0023, 0.4279, 0.8311], ["O", 0.4906, 0.0032, 0.9631], ["O", 0.8686, 0.9476, 0.6373], ["O", 0.1003, 0.8632, 0.6566], ["O", 0.9939, 0.4737, 0.5971], ["O", 0.1954, 0.3511, 0.5944], ["Al", 0.6658, 0.4977, 0.9522], ["O", 0.6788, 0.8504, 0.9641], ["O", 0.346, 0.9103, 0.6861], ["Ca", 0.5377, 0.6668, 0.7408], ["O", 0.3135, 0.9856, 0.8585], ["Ca", 0.1341, 0.0129, 0.6183], ["Ca", 0.9919, 0.6618, 0.9362], ["Ca", 0.3424, 0.8289, 0.9381], ["O", 0.5363, 0.8847, 0.6381], ["O", 0.0837, 0.5843, 0.8644], ["O", 0.4389, 0.7776, 0.7192]]}, "definitions": "The barrier for holes is the channel's valence edge less the insulator's, and that for electrons is the insulator's conduction edge less the channel's. By our own rule, the glass's valence edge passes over one filled level for every 20 anions, which in oxides usually puts it 0.2 to 0.7 eV under the highest, and with nitrogen can put it further. Its conduction edge passes over up to as many empty levels that are spread over fewer than ten atoms.", "run_times": ["r²SCAN and HSE06 on the channel's crystal (4 atoms): 11 s on 16 vCPUs (Intel Xeon).", "melt, quench and vibrations of the glass with PET-MAD, 6 runs (121 atoms): 2,445 to 3,901 s each on 4 vCPUs (AMD EPYC).", "r²SCAN relaxation of the glass in the DFT code, 6 runs (121 atoms): 90 to 848 s each on 16 vCPUs (AMD EPYC).", "levels of the glass in the DFT code, once with HSE06 and twice with dielectric-dependent PBE0, 6 runs (121 atoms): 281 to 535 s each on 16 vCPUs (AMD EPYC, Intel Xeon).", "melt and quench of the insulator on the channel with PET-MAD, 10 runs (298 atoms): 1,036 to 2,084 s each on 16 vCPUs (AMD EPYC, Intel Xeon).", "r²SCAN relaxation of the stack in the DFT code, 10 runs (388 atoms): 437 to 1,023 s each on 16 vCPUs (Intel Xeon)."]}